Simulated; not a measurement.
{"formula": "EuGa", "space_group": "C2/m", "property": "surface energy and work function", "of": {"face": "(1 1 0)", "termination": "Eu, with Ga at 0.55 Å beneath it as cut"}, "method": {"name": "r²SCAN on a slab", "program": "dft"}, "notes": ["The cut breaks 22.5 Eu–Ga (3.21 to 3.82 Å) and 8.4 Eu–Eu (3.46 to 3.56 Å) bonds per nm², for the two new faces together.", "The slab is bare and stoichiometric. A learned potential (PET-OMat) chose its cut and starting positions, from which r²SCAN relaxed it.", "The remaining notes are on the crystal's structure and ground state.", "r²SCAN puts Eu's filled 4f levels too high, which narrows the gap of a compound of divalent Eu or closes it, and its volume can be 5% too small.", "r²SCAN can choose the wrong magnetic order in a metal."], "caution": "Some of these results are doubtful; see the notes after them.", "structure": {"cell": {"a": 10.698, "b": 6.975, "c": 5.624, "beta": 100.01}, "sites": [["Eu", "4i", 0.1192, 0, 0.2505], ["Eu", "4i", 0.3303, 0, 0.8107], ["Ga", "8j", 0.0946, 0.3078, 0.6818]], "relaxed_in": "r²SCAN", "starting_structure": "a measured one from the Crystallography Open Database", "slab": {"atoms": 32, "thickness_A": 11.6, "surface_cell": {"a": 5.62, "b": 12.77, "gamma": 98.4}}}, "values": {"surface_energy_J_per_m2": null, "work_function_eV": null}, "ground_state": {"method": "r²SCAN", "program": "dft", "energy_above_hull_meV_per_atom": 0, "magnetic_order": "antiferromagnetic"}, "notes_on_the_results": {"notes": ["More than 3.5 Å below the face, neighbouring atoms move 0.5 Å against each other as the slab relaxes, so it may no longer be a piece of this crystal. So its figures are unreliable, and none is given as a value.", "The remaining notes are on the crystal's structure and ground state.", "Its volume ends 6% smaller than in the measured structure from which it began, which is beyond the usual error.", "The crystal's relaxation began in space group P-1 with 8 atoms in the primitive cell, and ended within 0.03 Å of the higher symmetry of space group C2/m."], "on_the_method": {"known_error": "None applies, since it gives no value."}}, "run_times": {"this_property": ["The learned potential PET-OMat, first guess at the structure, which DFT may not use (16 atoms): 7 s on 4 vCPUs (AMD EPYC).", "The learned potential PET-OMat, screening and relaxations of candidate slabs, 3 runs (at most 96 atoms): from 25 s (1 face) to 4.6 min (12 faces) on 16 vCPUs (AMD EPYC), summing to 6.0 min.", "r²SCAN relaxation in a fixed cell, 3 runs (spin-polarised, cell with vacuum, 5 steps): from 57 s (16 atoms, 42 k-points) to 2.3 min (32 atoms, 24 k-points) on 16 vCPUs, summing to 4.6 min.", "r²SCAN single point, 6 runs (spin-polarised): from 64 s (16 atoms, 600 k-points) to 3.1 min (32 atoms, 48 k-points, cell with vacuum) on 16 vCPUs, summing to 13 min.", "Together these used 6.3 vCPU-hours.", "These runs were for 3 cuts of its faces together."]}}